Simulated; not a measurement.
{"formula": "Tm2Ru3Ge5", "space_group": "Ibam", "property": "Bader charges", "method": {"name": "r²SCAN, with Bader's analysis of the density", "program": "our DFT code", "known_error": "In our tests on ten compounds of lanthanides with 4f in the core, our DFT code's charge on the lanthanide was 0.03 to 0.08 e higher than VASP's, and no other element's differed by more."}, "notes": ["Sites are numbered by element in the order of the structure's list, and are given only where an element's atoms differ by 0.05 e or more.", "A Bader charge is not an oxidation state: in a salt it's usually smaller, and in an alloy it also counts how the atoms share the space.", "Our own script averages the atoms' charges, and gives any maximum of the density on a bond between two like atoms of a non-metal or metalloid to those atoms.", "Electrons between the atoms, as in an electride, count as an atom's unless the density has a maximum there.", "The remaining notes are on the crystal's structure and ground state.", "Tm is calculated as trivalent, with its 4f electrons held in the core, so their moment and levels are left out. Its PAW file is pslibrary's, regenerated with an added f projector that was set by agreement with VASP."], "caution": "The crystal's structure or ground state is in some doubt; see the notes after the results.", "structure": {"cell": {"a": 9.746, "b": 12.41, "c": 5.691}, "sites": [["Tm", "8j", 0.2306, 0.3588, 0], ["Ru", "4a", 0, 0, 0.25], ["Ru", "8j", 0.0913, 0.6482, 0], ["Ge", "4b", 0.5, 0, 0.25], ["Ge", "8g", 0, 0.2063, 0.25], ["Ge", "8j", 0.1764, 0.0872, 0]], "relaxed_in": "r²SCAN", "starting_structure": "a calculated one from the Materials Project"}, "values": {"mean_charges_e": {"Tm": 1.68, "Ru": -0.77, "Ge": -0.21}, "charges_of_unlike_sites_e": {"Ru1": -0.51, "Ru2": -0.9, "Ge1": -0.09, "Ge2": -0.24, "Ge3": -0.25}, "mean_basin_volumes_Å3": {"Tm": 15.3, "Ru": 18.9, "Ge": 17.0}}, "ground_state": {"method": "r²SCAN", "program": "our DFT code", "energy_above_hull_meV_per_atom": 0, "magnetic_order_without_4f_moments": "none"}, "notes_on_the_results": {"notes": ["The remaining notes are on the crystal's structure and ground state.", "Learned potentials relaxed some other structures of this formula and put them higher, and DFT didn't calculate them, so one may still be lower."]}, "run_times": {"this_property": ["Our DFT code, r²SCAN single point with Bader charges (20 atoms, 288 k-points): 32 s on 16 vCPUs (AMD EPYC)."]}}